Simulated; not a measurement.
{"formula": "La4CoRh", "space_group": "C2/m", "property": "electric field gradients and quadrupole couplings", "method": {"name": "r²SCAN", "program": "dft", "known_error": "These runs use the DFT code's usual PAW data, as the ground state did."}, "notes": ["The gradients are for atoms at rest. Vzz is the tensor's principal value of largest size. A coupling is the size of eQVzz/h, for the isotope's tabulated quadrupole moment Q (Stone, IAEA, INDC(NDS)-0833, 2021). A site's number counts its element's sites in the structure's order.", "The gradients are those of the magnetic state, whose order, uneven filling of the orbitals or slight distortion can give a site a gradient or an asymmetry that the structure's symmetry forbids. Where it makes a site's atoms differ, the largest is given. An NQR line leaves out the hyperfine field of that order, which would split it.", "The remaining notes are on the crystal's structure and ground state.", "r²SCAN puts the magnetic metals Cr, Fe and Co too low in energy beside many of their compounds, so one that has been made can seem unstable, most of all where that element is among its competing phases."], "caution": "Some of these results are doubtful; see the notes after them.", "structure": {"cell": {"a": 12.442, "b": 4.2, "c": 7.253, "beta": 101.31}, "sites": [["La", "4i", 0.1203, 0, 0.3639], ["La", "4i", 0.3816, 0, 0.1177], ["Co", "2a", 0, 0, 0], ["Rh", "2d", 0, 0.5, 0.5]], "relaxed_in": "r²SCAN", "starting_structure": "a calculated one from the Alexandria database"}, "values": {"sites": {"La1": {"Vzz_1e21_V_per_m2": 6.62, "asymmetry": 0.05, "isotope": "139La", "quadrupole_coupling_size_MHz": 33.0, "highest_NQR_line_MHz": 7.06}, "La2": {"Vzz_1e21_V_per_m2": 7.05, "asymmetry": 0.08, "isotope": "139La", "quadrupole_coupling_size_MHz": 35.1, "highest_NQR_line_MHz": 7.52}, "Co": {"Vzz_1e21_V_per_m2": -1.02, "asymmetry": 0.94, "Vzz_axis": "at 78° to its shortest bond (to La)", "isotope": "59Co", "quadrupole_coupling_size_MHz": 10.3, "highest_NQR_line_MHz": 2.0}, "Rh": {"Vzz_1e21_V_per_m2": -4.74, "asymmetry": 0.03}}}, "ground_state": {"method": "r²SCAN", "program": "dft", "energy_above_hull_meV_per_atom": 62, "magnetic_order": "ferromagnetic"}, "notes_on_the_results": {"notes": ["At La1, La2 and Rh, a coarser mesh of k-points may change the gradient by up to a quarter, or by 0.04 × 10²¹ V/m² where it is small.", "Where the asymmetry is near 1, Vzz's sign and axis say little.", "The remaining notes are on the crystal's structure and ground state.", "DFT often gives a metal weak moments that the real one lacks, so this one's may not be real."]}, "run_times": {"this_property": ["r²SCAN single point with electric field gradients (6 atoms, 2,304 k-points, spin-polarised): 7.4 min on 16 vCPUs (Intel Xeon).", "r²SCAN single point with electric field gradients on a coarser k-mesh as a check (6 atoms, 1,024 k-points, spin-polarised): 2.0 min on 16 vCPUs (Intel Xeon).", "Together these used 2.5 vCPU-hours."]}}